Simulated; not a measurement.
{"formula": "NaTlCaCl4", "space_group": "Imma", "property": "band gap", "method": {"name": "HSE06, without phonons or spin–orbit coupling, but for the values that name the coupling", "program": "dft", "known_error": "In our tests on ten halides of Tl or Pb, HSE06 without spin–orbit coupling missed the measured gap by 0.3 eV on average, either way."}, "notes": ["HSE06's band edges were sought on its k-mesh, at points where the ground state's bands lie at or near their edges, and where its own levels pointed to a narrower gap. So a place that symmetry doesn't fix is usually taken from those bands, and is only rough.", "The change that spin–orbit coupling makes to the gap is from HSE06 made self-consistent with it.", "In our tests on five halides of Tl or Pb, HSE06's gap with the coupling was 0.4 to 1.0 eV narrower than the measured one.", "Coordinates of k are in the reciprocal axes of the conventional cell."], "caution": "The crystal's structure or ground state is in some doubt; see the notes after the results.", "values": {"band_gap_eV": 5.21, "gap_type": "indirect", "valence_top_at": "zone-boundary point k = (0.5, 0.5, 0.5)", "conduction_bottom_at": "zone-boundary point k = (0, 0.5, 0.5)", "least_direct_gap_eV": 5.37, "least_direct_gap_at": "near k = (0.19, 0.5, 0.49)", "band_gap_with_spin_orbit_eV": 4.91, "least_direct_gap_with_spin_orbit_eV": 5.05}, "structure": {"cell": {"a": 8.428, "b": 9.609, "c": 10.014}, "sites": [["Na", "4a", 0, 0, 0], ["Tl", "4e", 0, 0.25, 0.686], ["Ca", "4c", 0.25, 0.25, 0.25], ["Cl", "8h", 0, 0.0663, 0.2673], ["Cl", "8i", 0.2036, 0.25, -0.0169]], "relaxed_in": "r²SCAN+rVV10", "starting_structure": "a calculated one from the Alexandria database"}, "ground_state": {"method": "r²SCAN+rVV10", "program": "dft", "energy_above_hull_meV_per_atom": 65, "band_gap_eV": 4.64, "band_gap_with_spin_orbit_eV": 4.28, "magnetic_order": "none"}, "notes_on_the_results": {"notes": ["The remaining notes are on the crystal's structure and ground state.", "The crystal's relaxation moved far from the starting structure."]}, "run_times": {"this_property": ["HSE06 single point with band energies, 2 runs (14 atoms): 15 s (2×2×2 k-mesh, bands at 3 k-points) and 22 s (16 k-points, bands at 7 k-points) on 16 vCPUs (Intel Xeon).", "HSE06+SOC single point with band energies (14 atoms, 2×2×2 k-mesh, bands at 3 k-points): 68 s on 16 vCPUs (Intel Xeon).", "Together these used 28 vCPU-minutes."]}}